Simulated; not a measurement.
{"formula": "Ta2Cr3Ge", "space_group": "R-3m", "property": "electric field gradients and quadrupole couplings", "method": {"name": "r²SCAN", "program": "dft", "known_error": "In our tests on 74 crystals, 83 quadrupole couplings of various elements lay typically 10% from the measured ones, and within 25% four times in five, though small ones can be far off."}, "notes": ["The gradients are for atoms at rest. Vzz is the tensor's principal value of largest size. A coupling is the size of eQVzz/h, for the isotope's tabulated quadrupole moment Q (Stone, IAEA, INDC(NDS)-0833, 2021).", "Spin–orbit coupling is left out, which can move the gradients at and beside Ta. In our tests it moved some heavy elements' by next to nothing, and Bi's in Bi₂Se₃ by over half.", "The remaining notes are on the crystal's structure and ground state.", "r²SCAN puts the magnetic metals Cr, Fe and Co too low in energy beside many of their compounds, so one that has been made can seem unstable, most of all where that element is among its competing phases."], "caution": "Some of these results are doubtful; see the notes after them.", "structure": {"cell": {"a": 4.844, "c": 12.321}, "sites": [["Ta", "6c", 0, 0, 0.378], ["Cr", "9d", 0.5, 0, 0.5], ["Ge", "3a", 0, 0, 0]], "relaxed_in": "r²SCAN", "starting_structure": "a calculated one from the Alexandria database"}, "values": {"sites": {"Ta": {"Vzz_1e21_V_per_m2": -9.97, "asymmetry": 0.0, "isotope": "181Ta", "quadrupole_coupling_size_MHz": 764, "highest_NQR_line_MHz": 164}, "Cr": {"Vzz_1e21_V_per_m2": 6.35, "asymmetry": 0.6, "Vzz_axis": "at 80° to its shortest bond (to Cr)", "isotope": "53Cr", "quadrupole_coupling_size_MHz": 23.0, "highest_NQR_line_MHz": 12.2}, "Ge": {"Vzz_1e21_V_per_m2": -9.23, "asymmetry": 0.0, "isotope": "73Ge", "quadrupole_coupling_size_MHz": 43.8, "highest_NQR_line_MHz": 7.29}}}, "ground_state": {"method": "r²SCAN", "program": "dft", "energy_above_hull_meV_per_atom": 64, "magnetic_order": "none"}, "notes_on_the_results": {"notes": ["By Löwdin's projections, Cr's d orbitals hold 5.23 electrons, and dxy + dx²−y² − (dxz + dyz)/2 − dz² is +0.15, with z along the axis of Vzz. These counts move charge from anions to cations, so they compare only between sites with like neighbours, and to about 0.03 electron. A positive imbalance makes Vzz more positive, but uneven p orbitals, which aren't counted, often outweigh it.", "At Ta and Ge, a coarser mesh of k-points may change the gradient by up to a quarter, or by 0.04 × 10²¹ V/m² where it is small.", "The remaining notes are on the crystal's structure and ground state.", "Another structure of this formula, one built by analogy with a form of Ta₂V₃Ge, in space group P6_3/mmc, lies 31 meV per atom below the crystal."]}, "run_times": {"this_property": ["r²SCAN single point with electric field gradients (6 atoms, 17×17×17 k-mesh): 15 s on 16 vCPUs (Intel Xeon).", "r²SCAN single point with electric field gradients (6 atoms, 13×13×13 k-mesh): 40 s on 4 vCPUs (Intel Xeon).", "r²SCAN single point (6 atoms, 10×10×10 k-mesh): 15 s on 4 vCPUs (Intel Xeon).", "Together these used 7.7 vCPU-minutes."]}}